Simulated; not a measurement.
{"formula": "Cs2AgInCl6", "space_group": "Fm-3m", "property": "the band gap in LAK, TASK, mTASK or HLE17, semilocal stand-ins for a hybrid", "method": {"name": "a meta-GGA made for gaps, starting from the crystal as relaxed in r²SCAN+rVV10", "program": "VASP 6.6.1", "settings": {"functional": "HLE17"}, "run_in": "HLE17", "in_general": "Each meta-GGA is self-consistent on the ground state's structure and magnetic order, without spin–orbit coupling. In our tests against measured gaps, mean errors for s–p semiconductors and wide-gap insulators were: TASK +0.1 and −0.5 eV, mTASK +0.4 and +0.5, LAK −0.2 and −2.4, HLE17 −0.3 and −1.7, and r²SCAN −0.6 and −2.5. All were low for oxides with empty d shells, and TASK averaged −0.7 in oxides and fluorides. VASP gives the levels, and our own scripts find the band edges. Any check in GPAW calls Libxc through a wrapper of our own for LAK and HLE17, and makes some of its PAW files afresh.", "caveats": ["HLE17's authors scaled its exchange and correlation empirically, partly to match semiconductors' measured band gaps, and this crystal may have been among those used."]}, "structure": {"cell": {"a": 10.423}, "sites": [["Cs", "8c", 0.25, 0.25, 0.25], ["Ag", "4a", 0, 0, 0], ["In", "4b", 0.5, 0.5, 0.5], ["Cl", "24e", 0.2576, 0, 0]], "relaxed_in": "r²SCAN+rVV10", "starting_structure": "a measured one from the Crystallography Open Database"}, "values": {"band_gap_in_HLE17_in_eV": 2.13, "excess_of_the_least_direct_gap_over_the_band_gap_in_HLE17_in_eV": 0}, "notes_on_the_results": {"notes": ["Band gap in HLE17, by VASP, on the structure that r²SCAN+rVV10 gave: 2.13 eV, direct, at Γ.", "Band gap in r²SCAN+rVV10 itself, by our DFT code in the ground state: 1.54 eV, direct, at Γ."]}, "run_times": {"this_calculation": ["VASP, HLE17 ground state and band-edge search (10 atoms, 3×3×3 k-mesh): 1.7 min on 16 vCPUs (Intel Xeon)."]}}